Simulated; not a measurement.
{"formula": "Ti2Pd2Sn", "space_group": "R-3m", "property": "magnetic moments under pressure", "method": {"name": "r²SCAN, from cells of slightly less and more volume with the shape and atoms relaxed, at 0 K", "program": "dft", "known_error": "In our tests of r²SCAN on three strongly magnetic metals, the net moment's fall with pressure was within 12% of the measured one in two of them, but three times too small in YFe₂, and in 29 crystals whose d ln m/d ln V was 1 or more, another meta-GGA found no magnetic order in half, and typically differed by a factor of two in the rest."}, "notes": ["The values leave out spin–orbit coupling.", "The remaining notes are on the crystal's structure and ground state.", "r²SCAN can give a metal moments that are too large, or that the real one lacks, and can choose the wrong order."], "structure": {"cell": {"a": 4.493, "c": 14.275}, "sites": [["Ti", "6c", 0, 0, 0.2067], ["Pd", "6c", 0, 0, 0.4044], ["Sn", "3a", 0, 0, 0]], "relaxed_in": "r²SCAN", "starting_structure": "a calculated one from the Alexandria database"}, "values": {"log_moment_slope_with_log_volume": 0.65, "hydrostatic_bulk_modulus_GPa": 146}, "ground_state": {"method": "r²SCAN", "program": "dft", "energy_above_hull_meV_per_atom": 30, "magnetic_order": "ferromagnetic"}, "notes_on_the_results": {"notes": ["With 2% less and more volume (steps of 0.02 in ln V), and the shape and atoms relaxed, in the same magnetic order, the pressure changes by +3.05 and −2.78 GPa, which is a bulk modulus of 146 GPa. Each 1% of volume changes a by 0.32% and c by 0.36%.", "The integral of the spin density's size, which is 0.47 μB per atom, changes by −1.27% when squeezed and by +1.34% when stretched, so d ln m/d ln V is 0.65. The net moment changes by −0.018 and +0.019 μB per formula unit."]}, "run_times": {"this_property": ["r²SCAN relaxation in a fixed cell, 5 runs (5 atoms, 11×11×11 k-mesh, spin-polarised): from 13 s (2 steps) to 30 s (4 steps) on 16 vCPUs (Intel Xeon), summing to 91 s."]}}